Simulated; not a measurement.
{"formula": "Sn7Te10", "space_group": "R-3m", "property": "band gap", "method": {"name": "HSE06, without phonons or spin–orbit coupling, but for the values that name the coupling", "program": "dft", "known_error": "In our tests HSE06 closed several narrow gaps, of up to 0.3 eV, and an optical one of 0.75 eV. A zero can also be false where the real crystal has a lower symmetry."}, "notes": ["The calculation keeps the crystal's symmetry, so it could miss a gap that needs orbitals or charges to order, or atoms to pair."], "values": {"band_gap_eV": 0.0, "band_gap_with_spin_orbit_eV": 0.0}, "structure": {"cell": {"a": 4.272, "c": 102.278}, "sites": [["Sn", "3a", 0, 0, 0], ["Sn", "6c", 0, 0, 0.2346], ["Sn", "6c", 0, 0, 0.2955], ["Sn", "6c", 0, 0, 0.4699], ["Te", "6c", 0, 0, 0.0538], ["Te", "6c", 0, 0, 0.1177], ["Te", "6c", 0, 0, 0.1807], ["Te", "6c", 0, 0, 0.3512], ["Te", "6c", 0, 0, 0.416]], "relaxed_in": "r²SCAN+rVV10", "starting_structure": "a guess, made by putting other elements into another crystal's structure, and relaxing or resizing it with learned potentials"}, "ground_state": {"method": "r²SCAN+rVV10", "program": "dft", "energy_above_hull_meV_per_atom": 2, "band_gap_eV": 0.0, "band_gap_with_spin_orbit_eV": 0.0, "magnetic_order": "none"}, "notes_on_the_results": {"notes": ["When HSE06 is made self-consistent with spin–orbit coupling, there is still no gap."]}, "run_times": {"this_property": ["HSE06 single point with band energies (17 atoms, 49 k-points, bands at 8 k-points): 5.9 min on 32 vCPUs (AMD EPYC).", "r²SCAN+SOC single point with band energies (17 atoms, 64 k-points, with a search for the band edges over many further k-points): 72 s on 16 vCPUs (AMD EPYC).", "HSE06+SOC single point with band energies (17 atoms, 49 k-points, bands at 4 k-points): 32 min on 8 vCPUs (AMD EPYC).", "r²SCAN single point (17 atoms, 49 k-points): 15 s on 4 vCPUs (AMD EPYC).", "r²SCAN single point (17 atoms, 196 k-points): 12 s on 16 vCPUs (AMD EPYC).", "r²SCAN single point with band energies (17 atoms, 100 k-points, bands at 63 k-points): 19 s on 16 vCPUs (AMD EPYC).", "Together these used 7.9 vCPU-hours."]}}